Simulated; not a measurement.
{"formula": "V3O7(OH)", "space_group": "P2_1/m", "property": "band gap", "method": {"name": "HSE06, without phonons or spin–orbit coupling, but for the values that name the coupling", "program": "dft", "known_error": "In our tests on 25 oxides of early transition metals to which it gave 2 to 4 eV, HSE06 missed the measured gap, mostly an edge of absorption, by 0.4 eV on average, and was usually too wide."}, "notes": ["HSE06's band edges were sought on its k-mesh, at points where the ground state's bands lie at or near their edges, and where its own levels pointed to a narrower gap. So a place that symmetry doesn't fix is usually taken from those bands, and is only rough.", "Coordinates of k are in the reciprocal axes of the conventional cell."], "values": {"band_gap_eV": 3.38, "gap_type": "indirect", "valence_top_at": "near k = (0.5, 0.45, −0.48)", "conduction_bottom_at": "zone-boundary point k = (0.5, 0, 0)", "least_direct_gap_eV": 3.56, "least_direct_gap_at": "zone-boundary point k = (0.5, 0, −0.5)", "band_gap_with_spin_orbit_eV": 3.38}, "structure": {"cell": {"a": 6.379, "b": 3.558, "c": 11.952, "beta": 104.4}, "sites": [["V", "2e", 0.1499, 0.25, 0.4197], ["V", "2e", 0.2589, 0.25, 0.6851], ["V", "2e", 0.3003, 0.25, 0.9634], ["O", "2e", 0.0938, 0.25, 0.8279], ["O", "2e", 0.171, 0.25, 0.0589], ["O", "2e", 0.279, 0.25, 0.3238], ["O", "2e", 0.3498, 0.25, 0.5578], ["O", "2e", 0.4709, 0.25, 0.789], ["O", "2e", 0.6133, 0.25, 0.0435], ["O", "2e", 0.8383, 0.25, 0.3252], ["O", "2e", 0.9314, 0.25, 0.5701], ["H", "2e", 0.9397, 0.25, 0.8237]], "relaxed_in": "r²SCAN+rVV10", "starting_structure": "a calculated one from the Open Quantum Materials Database"}, "ground_state": {"method": "r²SCAN+rVV10", "program": "dft", "energy_above_hull_meV_per_atom": 27, "band_gap_eV": 2.23, "magnetic_order": "none"}, "notes_on_the_results": {"notes": ["Spin–orbit coupling doesn't change the gap in r²SCAN on this structure, and so is taken not to change HSE06's."]}, "run_times": {"this_property": ["HSE06 single point with band energies (24 atoms, 40 k-points, bands at 7 k-points): 33 s on 16 vCPUs (AMD EPYC).", "r²SCAN single point (24 atoms, 40 k-points): 17 s on 4 vCPUs (Intel Xeon).", "r²SCAN single point (24 atoms, 144 k-points): 13 s on 16 vCPUs (Intel Xeon).", "r²SCAN single point with band energies, 2 runs (24 atoms, 40 k-points): 11 s (bands at 47 k-points) and 19 s (bands at 101 k-points) on 16 vCPUs (Intel Xeon).", "r²SCAN+SOC single point with band energies (24 atoms, 40 k-points, with a search for the band edges over many further k-points): 33 s on 16 vCPUs (Intel Xeon).", "Together these used 30 vCPU-minutes.", "Of these, the runs added for a study of the band edges with spin–orbit coupling (methods run: r²SCAN, r²SCAN+SOC) used 21 vCPU-minutes.", "A calculation may also rest on runs that weren't added for it."]}}